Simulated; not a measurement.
{"formula": "BaMn2Sb2", "space_group": "I4/mmm", "property": "relaxed structure and ground state", "method": {"name": "r²SCAN+D4", "program": "dft", "in_general": "The crystal is relaxed with density functional theory in a plane-wave PAW code, using r²SCAN+D4, with spin. That is r²SCAN, a meta-GGA functional, with the D4 correction for dispersion forces. DFT starts from a learned potential's guess (PET-MAD or PET-OMat) where that lies near the starting structure, and from the starting structure too where the guess goes far. A few collinear magnetic orders are tried wherever a moment survives, and the relaxation keeps the starting symmetry unless such an order lowers it. All this is at 0 K, for perfectly ordered crystals, without zero-point energy, spin–orbit coupling or a Hubbard U. D4 adds an attraction between pairs of atoms, whose strength goes by their elements, their numbers of neighbours and their estimated charges, and a term for triples. For many elements the pairs' strength can change abruptly with the number of neighbours, which put steps of up to 40 meV per atom in the energies of their measured crystals as we scaled the cells. Such steps turned up with Be, Na, Mg, K, Ca, Cr, Mn, Fe, Co, Ni, Rb, Sr, Tc, Ru, Pd, In, Sn, Cs, Ba, Eu, Re, Os, Tl and Pb, though seldom with some of them. Smaller ones, of up to about 7 meV per atom, also turned up with some of the other elements, most often Mo and W."}, "notes": ["The dispersion term of r²SCAN+D4 can change abruptly with an atom's number of neighbours. As we scaled measured crystals' cells, this put steps of up to 36 meV per atom in the energies of some with Mn, and of up to 10 meV per atom in the energies of some with Ba. We didn't check this crystal or its elements' references for such a step. One could make its cell and energy wrong."], "values": {"volume_Å3_per_atom": 27.72, "density_g_per_cm3": 5.88, "formation_energy_eV_per_atom": -0.757, "band_gap_eV": 0.5, "least_direct_gap_eV": 0.76, "magnetic_order": "antiferromagnetic", "net_spin_moment_μB_per_formula_unit": 0.0, "largest_atomic_spin_moment_μB": 4.13}, "structure": {"cell": {"a": 4.401, "c": 14.309}, "sites": [["Ba", "2a", 0, 0, 0], ["Mn", "4d", 0, 0.5, 0.25], ["Sb", "4e", 0, 0, 0.3641]], "relaxed_in": "r²SCAN+D4", "starting_structure": "a calculated one from the Materials Project", "before_relaxation": {"space_group": "I4/mmm", "cell": {"a": 4.53, "c": 12.944}, "sites": [["Ba", "2a", 0, 0, 0], ["Mn", "4d", 0, 0.5, 0.25], ["Sb", "4e", 0, 0, 0.3638]]}}, "notes_on_the_results": {"notes": ["Relaxed BaMn₂Sb₂: space group I4/mmm, 5 atoms in the primitive cell, 27.72 Å³ per atom, 5.88 g/cm³", "Neighbours: Ba has 8 Sb at 3.67 Å. Mn has 4 Sb at 2.74 Å and 4 Mn at 3.11 Å. Sb has 4 Mn at 2.74 Å and 4 Ba at 3.67 Å. The shortest Sb–Sb distance is 3.89 Å.", "Formation energy: −0.757 eV per atom, from bcc Ba (space group Im-3m), antiferromagnetic δ-Mn (space group Im-3m, not its usual form) and rhombohedral Sb (space group R-3m).", "Magnetism: antiferromagnetic, with no net moment. Spins are opposed in all of the Mn–Mn pairs at 3.11 Å and in none at 4.40 Å. The spins form alternating (101) layers, 2.1 Å apart. The moments within atomic spheres, whose radii are about 0.4 of each atom's shortest bond and so grow with it, are Mn ±4.13 μB.", "This is the lowest state found from 12 collinear starts. On the structure relaxed from parallel spins, rougher runs with fewer k-points give the states these energies in meV per Mn, by the share of Mn–Mn pairs that are opposed: this order (all at 3.17 Å and all at 7.03 Å), −288; all at 3.17 Å and none at 7.03 Å, −272; half at 3.17 Å and all at 7.03 Å, −223; half at 3.17 Å and none at 7.03 Å, −212; parallel, 0. With each relaxed and with the full k-points, this state lies 313 meV per Mn below parallel spins. The list leaves out further states, from −186 up. In the list, the states at −212 and 0 are metals.", "Band gap (r²SCAN+D4): 0.50 eV, indirect, from a point near k = (0.05, 0.05, 0) to a point near k = (0, 0, 0.59). At their nearest, the two edges' k-points lie 0.27 Å⁻¹ apart. The least direct gap is 0.76 eV, at a point near k = (0, 0, 0.59). Here k is in the reciprocal axes of the conventional cell."]}, "run_times": {"this_calculation": ["r²SCAN+D4 single point, 17 runs (spin-polarised): from 5 s (5 atoms, 75 k-points) to 26 s (10 atoms, 128 k-points, light settings) on 4 vCPUs, summing to 3.6 min.", "r²SCAN+D4 single point (10 atoms, 144 k-points, spin-polarised, light settings): 5 s on 16 vCPUs (AMD EPYC).", "r²SCAN+D4 relaxation, 3 runs (5 atoms, spin-polarised): from 23 s (288 k-points, 4 steps) to 35 s (256 k-points, 7 steps) on 4 vCPUs (Intel Xeon), summing to 87 s.", "r²SCAN+D4 single point with band energies, 4 runs (5 atoms, 288 k-points, spin-polarised): from 21 s (bands at 87 k-points) to 30 s (bands at 27 k-points) on 4 vCPUs, summing to 1.7 min.", "Together these used 29 vCPU-minutes."]}}